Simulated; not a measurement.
{"formula": "SmPdZn", "space_group": "P-62m", "property": "optical response and colour of a metal", "method": {"name": "r²SCAN", "program": "our DFT code", "known_error": "In our tests on 21 metals, its reflectance near 633 nm missed the measured one by 4 percentage points in the median, but by 19 to 28 in copper, TiN and AuAl₂, and in an earlier test by 38 in VN."}, "notes": ["The spectrum is that of independent particles, without local fields or spin–orbit coupling. The free electrons' damping isn't calculated, but taken as 0.1 eV. The transitions between bands are smeared by 0.1 eV, and their lifetimes, which would smooth peaks and dips, are left out.", "A reflectance is a flat surface's at normal incidence, and the colour is that of its mirror reflection in daylight. They and ε are means over polarisations. The film is free-standing and has that mean ε, and the sunlight is AM1.5G. The sphere is far smaller than the wavelength, and a value for a range is a mean over photon energy. The dip is the lowest clear local minimum from 390 to 750 nm, and its place is only rough.", "The 4f electrons of Sm are held in the core, so every transition from or to them is missing.", "The lowest plasmon is taken as the first energy at which ε₁ rises through zero with an ε₂ under 2, or under 5 if that zero is sharp. The strongest peak of energy loss can lie far higher. Over 8 eV ε₁ often grazes zero, so the plasmon can be many eV wide, and another zero could have counted. Its energy hasn't been tested against measurement.", "The remaining notes are on the crystal's structure and ground state.", "A real form can lie above another if it is made at high pressure or temperature. DFT can also misrank two forms, as r²SCAN puts rutile above anatase, and hcp Co above bcc.", "Sm is calculated as trivalent, with its 4f electrons held in the core, so their moment and levels are left out. Its PAW file is pslibrary's, regenerated with an added f projector that was set by agreement with VASP."], "caution": "The crystal's structure or ground state is in some doubt; see the notes after the results.", "structure": {"cell": {"a": 7.334, "c": 3.904}, "sites": [["Sm", "3f", 0.4078, 0, 0], ["Pd", "1a", 0, 0, 0], ["Pd", "2d", "1/3", "2/3", 0.5], ["Zn", "3g", 0.7561, 0, 0.5]], "relaxed_in": "r²SCAN", "starting_structure": "a calculated one from the Materials Project"}, "values": {"unscreened_plasma_energy_of_free_electrons_eV": 3.75, "least_unscreened_plasma_energy_over_polarisations_eV": 3.25, "polarisation_of_plasmon_and_onset": "along c", "lowest_plasmon_eV": 12.56, "interband_onset_eV": null, "reflectance_percent": {"450 nm": 47, "550 nm": 54, "633 nm": 56, "650 nm": 58}, "permittivity_at_633_nm": {"ε1": -5.1, "ε2": 14}, "dip_in_reflectance": {"wavelength_nm": 410, "reflectance_percent": 44}, "interband_ε2": {"0.5 eV": 101, "0.75 eV": 58, "1 eV": 39, "1.25 eV": 22, "1.5 eV": 18, "2 eV": 13, "3 eV": 11, "5 eV": 6.3}, "plasmonic_quality_−ε1/ε2_at_633_nm": 0.37, "colour_CIELAB": {"L*": 78, "a*": -2, "b*": 6, "C*": 7}, "sunlight_absorbed_by_an_opaque_piece_percent": 38, "daylight_through_a_10_nm_film_percent": 31, "width_of_hyperbolic_range_eV": 0.0, "absorption_of_a_small_sphere_in_water_um2_per_um3": {"400 to 700 nm": 21, "700 to 1350 nm": 5.8}, "mean_interband_ε2_from_800_to_2500_nm": 43}, "ground_state": {"method": "r²SCAN", "program": "our DFT code", "energy_above_hull_meV_per_atom": 9, "magnetic_order_without_4f_moments": "none"}, "notes_on_the_results": {"notes": ["The free electrons' plasma energy is 3.75 eV (3.2 across c and 4.6 along c). The plasmon is given for light polarised along c, where the crystal conducts best. That polarisation's ε₁ first rises through zero at 2.73 eV, but with an ε₂ of 9.8 that is too damped to count as a plasmon. The lowest zero that is sharp, or has little loss, is the plasmon at 12.56 eV.", "For light polarised along c, the ε₂ of the transitions between bands is already over 1 at 0.3 eV, the lowest energy that is looked at, so no onset is given. A clear window, in which it stays under 1 just above the plasmon, is looked for only where the plasmon lies under 5 eV.", "The absorption of a small sphere of it in water has no strong, clear peak between 0.5 and 5 eV, but rises to 80 μm² per μm³ by 5 eV. The sphere's plasmon needs ε₁ near −3.5 and a small ε₂.", "From 2.73 eV to 3.17 eV, ε₁ is negative for one polarisation and positive for another. But to count as hyperbolic it has to be larger in size than ε₂ in both, and no such range is 0.05 eV wide. Within that stretch it comes nearest at 2.92 eV, where ε is −1.9 + 10i across c and 2.0 + 11i along c.", "The remaining notes are on the crystal's structure and ground state.", "The crystal lies 9 meV per atom above another structure of this formula, one built by analogy with a form of CePdZn, in space group Pnma."]}, "run_times": {"this_property": ["Our DFT code, r²SCAN single point with independent-particle optics (9 atoms, 396 k-points, 83 empty bands): 50 min on 4 vCPUs (AMD EPYC)."]}}